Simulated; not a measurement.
{"film": "amorphous InGaZnO₄", "defect": "one added H", "series": "Added H atoms in amorphous InGaZnO₄, from site to site", "method": "Plane-wave PAW DFT in our DFT code, at the one k-point (¼, ¼, ¼) and at the film's own fixed lattice. r²SCAN found the structures, with the middle of a smooth cutoff at 330 eV in the searches and then at 540 eV. HSE06, DD-PBE0 and HISS are single points at those structures, at 510 eV. DD-PBE0 has 1/ε∞ = 0.276 of exact exchange, by the film's calculated ε∞, and HISS is a double range-separated hybrid. An even number of electrons was relaxed without spin, and then tested for a lower magnetic state in r²SCAN, but in the hybrids only at saddles with a narrow gap. \"HSE06, relaxed\" is no single point, but has each structure converged again in HSE06. At each charge DFT relaxed starting structures about the site, and for a full shell that stayed there a learned potential proposed more. The lowest form at the site was taken, which needn't be the lowest in the cell. Where hops were searched, it then settled, step by step, into any lower minimum that it reaches with its electrons kept, either over less than 0.2 eV or, if that minimum is no hop away, by a way no higher than its lowest hop. Values are for the settled form unless they say otherwise. H was searched throughout one sphere, of radius 3.5 Å about an O, so its forms lie at different places. At +1 it's a hydroxyl. At −1 it was searched as H⁻ on metal, and separately as a hydroxyl beside two electrons that metals trap within 4.2 Å of the H, and a level takes the lower of those in each method unless it says otherwise. That second search mostly began by drawing two metals together as the O between them made way. It had no learned potential, hops or settling, so how fast its form arises is unknown, and charge 0 wasn't started from it. A hop moves an O or H by over 1.5 Å to another site, or changes what an H is bonded to. It keeps any trapped electrons at every minimum and saddle on its way, and in r²SCAN has a barrier back of at least 0.15 eV. Its barrier is r²SCAN's highest saddle over the start, with no zero-point energy or correction for images. Where it has several, those within 0.1 eV of that one were tested too, and some lower ones, as where its prefactor is large. Its rate adds the waiting time over any of them that lengthens the wait by a quarter or more in some method. An untested one may still be the slowest. A rate is along that one way, and counts no time in any minimum but the start. A hop's end may fall further. A single hop may be undone, so these aren't the activation energies of diffusion. Climbing-image nudged elastic bands (NEBs) ran towards the likeliest neighbouring minima. A saddle was sought at each hump, and any that converged was relaxed down both sides, until saddles, or NEBs with no hump, joined the two ends, or a few rounds had run. The lowest hops found are given, with each sort of end in turn. Rates are from harmonic transition-state theory with quantum modes and no thermal expansion, times Skodje and Truhlar's tunnelling factor for a parabolic barrier. A prefactor is one saddle's rate divided by exp(−barrier/kT), so it includes the zero-point energy, which the barrier leaves out. Every method's rate has r²SCAN's prefactor, in which any other mode within 15 cm⁻¹ of zero counts as 15. The modes are the whole cell's, at the lower cutoff. Structures and charges are r²SCAN's. In, Ga and Zn count as bonded to O within 2.65, 2.35 and 2.5 Å, and to H within 2.45, 2.2 and 2.25. A bond to O is broken or made if it passes that by 0.15 Å on both sides. Coordinates are in Å from the O, the vacant site, the H or the middle of two H.", "film's_making": "The film is modelled by 8 cubic, periodic and stoichiometric cells of 168 atoms, with no surface and no hydrogen of their own. A learned potential cooled each from a melt, at 10 K/ps from 1,900 to 700 K, at no pressure. r²SCAN relaxed the cells to zero pressure, though a cube keeps a shear stress of about 1 GPa, and aged them: it put a vacancy (neutral, and +2) or a proton at each O, or a hydride beside each metal atom, relaxed, undid that and relaxed again, and kept any form that was over 0.04 eV lower with no O–O or metal–metal bond. A wider search can still find lower ones. A sputtered or ALD film isn't made so, and its structure may differ.", "known_errors": "At 34 sites r²SCAN's search was repeated with twice the effort and another seed. Of their 50 lowest barriers, 37 stayed within 0.05 eV. The rest moved by a median of 24%, and three several-fold, mostly as the defect began in another form. At the full cutoff and with opposite finite differences, 12 hops' r²SCAN prefactors moved by 0.08 of a decade (root mean square; 20%), but the harmonic approximation itself wasn't tested. Converged again in cells eight times as large, in r²SCAN at the lower cutoff, 61 barriers moved by 0.10 eV (root mean square; 12% of their mean), and most where the defect rearranges the film widely. Nine more had saddles whose filled level lay over r²SCAN's conduction edge or within 0.3 eV of it, and at least four of those ionised. Even with their electrons kept at the defect, the nine fell by 25% on average (17% in HSE06 at those structures), and two by over 75%. At the same structures, 31 r²SCAN barriers differed in VASP by 0.05 eV (root mean square; 6%). Against the RPA at the same structures, 36 barriers of defects with H were on average 12% lower in r²SCAN, and 7 to 8% in HSE06 and DD-PBE0, while HISS's scattered by 12%. For 24 of bare vacancies, the root mean square difference was 5% in HSE06 and DD-PBE0, 10% in r²SCAN and 14% in HISS. ", "lab_check": "We found no measurement of single hops in a film, or of H⁻'s, so only H⁺'s long-range diffusion was tested. For H⁺ in crystalline In₂O₃, HSE06's diffusivity at 450 °C was 6 times the measured one, within our bar of 30 times, but its activation energy was 44% (0.21 eV) too high, which misses our bar of 25%. In amorphous InGaZnO₄, HSE06's diffusivity (a geometric mean of eight cells) was off from four measured ones by a factor of 12 (from the logarithms' root mean square), within the bar of 30, being about 12 times too low at 100 °C and 19 times too high at 400. Its activation energy was 54% (0.44 eV) over the slope through those four, which misses the bar of 25%, and the other methods' were 46 to 68% over. The search was widened after the first comparison, in which HSE06 had a factor of 14 and 61%. The four are from one study, by way of a later paper's figure, of films rich in H whose ratio we took to be 1:1:1, and don't lie on one line: deuterium's slope up to 200 °C is 0.89 eV, and H's from 300 °C is 1.29. In crystalline ZnO, where we set no bar as measured slopes disagree, HSE06's diffusivity at 300 °C was about 85 times two measured ones, which traps may lower. Models of films' anneals and transistors' drift that were built on like calculations have missed their tests against measurements.", "cell": {"atoms": "In24 Ga24 Zn24 O96", "side_Å": 12.92, "film's_density_g/cm³": 5.84}, "site": "cell 8, site 114, an O that was chosen at random, apart from its cell's others", "charges": [{"charge": "+1", "start": {"hydrogen_is": "a hydroxyl", "hydrogen": [{"nearest_O_Å": 0.963, "next_O_Å": 2.54, "between_those_O_Å": 2.77, "nearest_O's_metals": "In at 2.12 Å (6 O), In at 2.13 Å (6 O)", "Bader_charge_e": 0.58}]}, "search": "35 relaxations at neighbouring places, 41 NEBs and 43 saddles", "hops": [{"hop": "the proton moves to another O", "saddles_on_the_way": 1, "H_moves_Å": [1.88], "film's_change": {"furthest_move": "Ga by 1.02 Å", "move_over_0.5_Å": "1 Ga and 1 In", "bonds_broken": "2 In–O, 2 Ga–O and 1 Zn–O", "bonds_made": "1 In–O and 1 Ga–O"}, "saddle": {"its_unstable_mode_moves_most": "H", "hydrogen": [{"nearest_O_Å": 1.079, "next_O_Å": 1.48, "between_those_O_Å": 2.51, "nearest_O's_metals": "Ga at 1.88 Å (4 O), Zn at 2.03 Å (5 O), Zn at 2.29 Å (4 O)", "Bader_charge_e": 0.62}], "atoms_within_3.5_Å_of_the_moving_H_xyz": "H 0.00 0.00 0.00; O -0.43 0.19 0.97; O -0.01 -0.27 -1.46; Ga -2.10 -0.26 0.23; Zn 0.26 -1.12 2.36; O 0.23 2.55 -0.74; Zn -0.01 2.43 1.13; In -0.73 1.50 -2.25; O -2.45 1.07 -1.00; O 2.28 -1.09 1.38; O -2.28 -1.87 -0.67; In -0.59 -2.06 -2.31; O -0.04 -2.89 1.45; O 1.24 -2.81 -1.64", "imaginary_wavenumber_cm⁻¹": 142}, "end": {"hydrogen_is": "a hydroxyl", "hydrogen": [{"nearest_O_Å": 0.976, "next_O_Å": 2.18, "between_those_O_Å": 2.92, "nearest_O's_metals": "Ga at 1.90 Å (4 O), Zn at 2.08 Å (4 O), Zn at 2.47 Å (4 O)", "Bader_charge_e": 0.6}]}, "end_over_the_start_eV": {"r²SCAN": 0.58, "HSE06": 0.59, "DD-PBE0": 0.59, "HISS": 0.62, "HSE06, relaxed": 0.59}, "barrier_eV": {"r²SCAN": 0.89, "HSE06": 0.9, "DD-PBE0": 0.93, "HISS": 1.06}, "barrier's_range_across_methods": {"eV": 0.17, "percent_of_their_mean": 18}, "zero-point_change_eV": -0.08, "rates": {"100 °C": {"prefactor_THz": 40.0, "log10_of_the_rate_per_second": {"r²SCAN": 1.6, "HSE06": 1.4, "DD-PBE0": 1.1, "HISS": -0.7}, "range_in_decades": 2.3, "H's_rate_over_D's": 1.9}, "250 °C": {"prefactor_THz": 20.0, "log10_of_the_rate_per_second": {"r²SCAN": 4.8, "HSE06": 4.6, "DD-PBE0": 4.4, "HISS": 3.1}, "range_in_decades": 1.7, "H's_rate_over_D's": 1.7}, "400 °C": {"prefactor_THz": 14.0, "log10_of_the_rate_per_second": {"r²SCAN": 6.5, "HSE06": 6.4, "DD-PBE0": 6.2, "HISS": 5.2}, "range_in_decades": 1.3, "H's_rate_over_D's": 1.5}}, "notes": ["At the saddle, a run in relaxed HSE06 failed."]}, {"hop": "the proton moves to another O", "saddles_on_the_way": 1, "H_moves_Å": [1.45], "film's_change": {"furthest_move": "Ga by 0.94 Å", "move_over_0.5_Å": "1 Ga", "bonds_broken": "1 In–O, 1 Ga–O and 1 Zn–O", "bonds_made": "1 In–O, 1 Ga–O and 1 Zn–O"}, "saddle": {"its_unstable_mode_moves_most": "H", "hydrogen": [{"nearest_O_Å": 1.178, "next_O_Å": 1.3, "between_those_O_Å": 2.38, "nearest_O's_metals": "Ga at 1.86 Å (4 O), Zn at 2.06 Å (4 O), In at 2.23 Å (6 O)", "Bader_charge_e": 0.62}], "atoms_within_3.5_Å_of_the_moving_H_xyz": "H 0.00 0.00 0.00; O -0.02 1.13 0.33; O -0.62 -0.98 -0.60; In -1.40 0.96 -1.41; Ga -2.00 -1.10 0.74; O -1.19 -0.63 2.28; Zn -0.64 1.26 2.29; Ga 1.23 2.39 -0.24; O 0.27 0.69 -2.91; O -3.02 0.15 -0.19; O 2.61 1.57 -1.11; O 3.14 -1.45 -0.37; In -0.97 -2.95 -1.58", "imaginary_wavenumber_cm⁻¹": 1022}, "end": {"hydrogen_is": "a hydroxyl", "hydrogen": [{"nearest_O_Å": 0.985, "next_O_Å": 1.93, "between_those_O_Å": 2.63, "nearest_O's_metals": "Ga at 1.89 Å (4 O), Zn at 2.12 Å (4 O), In at 2.28 Å (6 O)", "Bader_charge_e": 0.63}]}, "end_over_the_start_eV": {"r²SCAN": 0.81, "HSE06": 0.83, "DD-PBE0": 0.85, "HISS": 0.93, "HSE06, relaxed": 0.83}, "barrier_eV": {"r²SCAN": 0.98, "HSE06": 1.02, "DD-PBE0": 1.06, "HISS": 1.2, "HSE06, relaxed": 1.03}, "barrier's_range_across_methods": {"eV": 0.22, "percent_of_their_mean": 21}, "zero-point_change_eV": -0.12, "rates": {"100 °C": {"prefactor_THz": 320.0, "log10_of_the_rate_per_second": {"r²SCAN": 1.2, "HSE06": 0.7, "DD-PBE0": 0.2, "HISS": -1.7, "HSE06, relaxed": 0.7}, "range_in_decades": 2.9, "H's_rate_over_D's": 3.5}, "250 °C": {"prefactor_THz": 97.0, "log10_of_the_rate_per_second": {"r²SCAN": 4.5, "HSE06": 4.1, "DD-PBE0": 3.8, "HISS": 2.4, "HSE06, relaxed": 4.1}, "range_in_decades": 2.1, "H's_rate_over_D's": 2.7}, "400 °C": {"prefactor_THz": 51.0, "log10_of_the_rate_per_second": {"r²SCAN": 6.3, "HSE06": 6.0, "DD-PBE0": 5.8, "HISS": 4.7, "HSE06, relaxed": 6.0}, "range_in_decades": 1.6, "H's_rate_over_D's": 2.3}}}, {"hop": "the proton moves to another O", "saddles_on_the_way": 4, "H_moves_Å": [3.02], "film's_change": {"furthest_move": "Ga by 0.99 Å", "move_over_0.5_Å": "1 Ga and 1 In", "bonds_broken": "2 In–O and 2 Ga–O", "bonds_made": "2 In–O and 1 Ga–O"}, "saddle": {"its_unstable_mode_moves_most": "H", "hydrogen": [{"nearest_O_Å": 1.211, "next_O_Å": 1.3, "between_those_O_Å": 2.51, "nearest_O's_metals": "Ga at 1.93 Å (4 O), Ga at 1.95 Å (4 O), Zn at 2.17 Å (4 O)", "Bader_charge_e": 0.64}], "atoms_within_3.5_Å_of_the_moving_H_xyz": "H 0.00 0.00 0.00; O -0.05 1.19 -0.19; O 0.22 -1.25 0.30; Ga 0.45 -1.40 2.19; Ga 1.66 2.07 -0.02; Ga -1.44 2.27 0.65; Zn -0.92 1.83 -2.08; Ga -0.53 -2.88 -0.42; O 2.79 0.88 -0.82; O 0.95 0.20 2.97; O -2.31 0.58 -2.21; In 3.05 -1.19 -0.12; O -2.92 1.39 1.10", "imaginary_wavenumber_cm⁻¹": 1020}, "end": {"hydrogen_is": "a hydroxyl", "hydrogen": [{"nearest_O_Å": 0.995, "next_O_Å": 1.9, "between_those_O_Å": 2.87, "nearest_O's_metals": "Ga at 1.94 Å (4 O), Ga at 1.99 Å (4 O), Zn at 2.22 Å (4 O)", "Bader_charge_e": 0.64}]}, "end_over_the_start_eV": {"r²SCAN": 0.93, "HSE06": 0.96, "DD-PBE0": 0.98, "HISS": 1.05, "HSE06, relaxed": 0.97}, "barrier_eV": {"r²SCAN": 1.09, "HSE06": 1.12, "DD-PBE0": 1.15, "HISS": 1.28, "HSE06, relaxed": 1.12}, "barrier's_range_across_methods": {"eV": 0.19, "percent_of_their_mean": 16}, "zero-point_change_eV": -0.14, "rates": {"100 °C": {"prefactor_THz": 570.0, "log10_of_the_rate_per_second": {"r²SCAN": 0.0, "HSE06": -0.3, "DD-PBE0": -0.8, "HISS": -2.5, "HSE06, relaxed": -0.3}, "range_in_decades": 2.5, "H's_rate_over_D's": 3.1}, "250 °C": {"prefactor_THz": 180.0, "log10_of_the_rate_per_second": {"r²SCAN": 3.7, "HSE06": 3.5, "DD-PBE0": 3.1, "HISS": 1.9, "HSE06, relaxed": 3.5}, "range_in_decades": 1.8, "H's_rate_over_D's": 2.5}, "400 °C": {"prefactor_THz": 95.0, "log10_of_the_rate_per_second": {"r²SCAN": 5.8, "HSE06": 5.6, "DD-PBE0": 5.3, "HISS": 4.4, "HSE06, relaxed": 5.6}, "range_in_decades": 1.4, "H's_rate_over_D's": 2.2}}}]}, {"charge": "−1", "start": {"hydrogen_is": "H on metal", "hydrogen": [{"nearest_O_Å": 2.493, "its_metals": "In at 1.87 Å (5 O), Ga at 1.87 Å (4 O)", "Bader_charge_e": -0.47}]}, "search": "22 relaxations at neighbouring places, 14 NEBs and 18 saddles", "ionising": "It can give electrons to the conduction band, as it becomes a hydroxyl. In r²SCAN the lowest such way found has its top 0.87 eV over the start. That is only an upper bound, and has no rate, since the band lies well over its true edge at this k-point. That way is lower than any hop that was found at this charge, so in r²SCAN it would probably ionise first.", "hops": [{"hop": "H moves among the metals", "saddles_on_the_way": 2, "H_moves_Å": [4.48], "film's_change": {"furthest_move": "O by 1.76 Å", "move_over_0.5_Å": "3 O", "bonds_broken": "1 In–O, 1 Ga–O and 1 Zn–O", "bonds_made": "3 In–O and 1 Zn–O"}, "saddle": {"its_unstable_mode_moves_most": "H", "hydrogen": [{"nearest_O_Å": 2.315, "its_metals": "Ga at 1.58 Å (4 O)", "Bader_charge_e": -0.41}], "atoms_within_3.5_Å_of_the_moving_H_xyz": "H 0.00 0.00 0.00; Ga 0.05 -1.00 -1.22; O -1.81 0.05 -1.44; O 1.24 1.16 1.59; O 1.26 -2.03 -0.03; In 1.19 -1.02 1.98; Zn -2.26 1.69 -0.15; Ga 2.20 1.87 0.19; O 1.12 -0.41 -2.67; O 1.02 2.61 -0.98; O -1.75 1.69 1.76; O -1.12 -1.38 2.48; Ga -0.08 2.32 2.14; Zn 1.08 1.67 -2.69; O -0.76 -2.55 -2.04; O 3.28 0.55 -0.48", "imaginary_wavenumber_cm⁻¹": 125}, "end": {"hydrogen_is": "H on metal", "hydrogen": [{"nearest_O_Å": 2.423, "its_metals": "Zn at 1.69 Å (3 O), Ga at 1.72 Å (4 O)", "Bader_charge_e": -0.46}]}, "end_over_the_start_eV": {"r²SCAN": 0.41, "HSE06": 0.51, "DD-PBE0": 0.54, "HISS": 0.68, "HSE06, relaxed": 0.49}, "barrier_eV": {"r²SCAN": 0.9, "HSE06": 0.98, "DD-PBE0": 1.0, "HISS": 1.12, "HSE06, relaxed": 0.98}, "barrier's_range_across_methods": {"eV": 0.22, "percent_of_their_mean": 22}, "zero-point_change_eV": -0.04, "rates": {"100 °C": {"prefactor_THz": 33.0, "log10_of_the_rate_per_second": {"r²SCAN": 1.3, "HSE06": 0.3, "DD-PBE0": 0.0, "HISS": -1.6, "HSE06, relaxed": 0.3}, "range_in_decades": 2.9, "H's_rate_over_D's": 0.9}, "250 °C": {"prefactor_THz": 32.0, "log10_of_the_rate_per_second": {"r²SCAN": 4.8, "HSE06": 4.1, "DD-PBE0": 3.8, "HISS": 2.7, "HSE06, relaxed": 4.1}, "range_in_decades": 2.1, "H's_rate_over_D's": 1.0}, "400 °C": {"prefactor_THz": 32.0, "log10_of_the_rate_per_second": {"r²SCAN": 6.8, "HSE06": 6.2, "DD-PBE0": 6.0, "HISS": 5.1, "HSE06, relaxed": 6.2}, "range_in_decades": 1.6, "H's_rate_over_D's": 1.0}}}, {"hop": "from H on metal to a hydroxyl", "saddles_on_the_way": 1, "H_moves_Å": [2.76], "film's_change": {"furthest_move": "In by 0.70 Å", "move_over_0.5_Å": "1 In", "bonds_broken": "2 In–O"}, "saddle": {"its_unstable_mode_moves_most": "H", "hydrogen": [{"nearest_O_Å": 1.289, "next_O_Å": 2.47, "between_those_O_Å": 2.87, "nearest_O's_metals": "Ga at 1.91 Å (4 O), Ga at 2.01 Å (4 O), Zn at 2.03 Å (4 O)", "Bader_charge_e": 0.1}], "atoms_within_3.5_Å_of_the_moving_H_xyz": "H 0.00 0.00 0.00; O -0.13 0.16 1.27; Ga -0.88 -1.57 0.56; In 1.25 -1.06 -1.49; Ga 1.71 -0.04 1.72; O 2.43 -0.45 0.14; O -1.15 1.53 -1.96; Ga 0.53 2.20 -1.71; O 1.06 2.67 0.00; O 0.46 -2.76 0.97; O 1.71 0.96 -2.36; O -2.07 -2.34 -0.64; Zn -1.06 0.93 2.91; O -2.09 -1.99 1.93", "imaginary_wavenumber_cm⁻¹": 1456}, "end": {"hydrogen_is": "a hydroxyl", "hydrogen": [{"nearest_O_Å": 0.996, "next_O_Å": 1.72, "between_those_O_Å": 2.67, "nearest_O's_metals": "Ga at 1.94 Å (4 O), Zn at 2.03 Å (4 O), Ga at 2.14 Å (4 O)", "Bader_charge_e": 0.62}], "trapped_electrons": {"of_the_highest_filled_level": "In with 4 O has 24% (and gains 0.72 e), Ga with 4 O has 15% (and gains 0.37 e)", "closest_of_those_metals": "In–Ga at 2.77 Å, against 3.24 in the perfect film"}}, "end_over_the_start_eV": {"r²SCAN": 1.09, "HSE06": 1.07, "DD-PBE0": 1.11, "HISS": 1.31, "HSE06, relaxed": 1.06}, "barrier_eV": {"r²SCAN": 2.11, "HSE06": 2.16, "DD-PBE0": 2.21, "HISS": 2.46, "HSE06, relaxed": 2.15}, "barrier's_range_across_methods": {"eV": 0.35, "percent_of_their_mean": 16}, "zero-point_change_eV": -0.07, "rates": {"100 °C": {"prefactor_THz": 1900.0, "log10_of_the_rate_per_second": {"HSE06": -13.9, "DD-PBE0": -14.6, "HISS": -17.9, "HSE06, relaxed": -13.8}, "range_in_decades": 4.1, "H's_rate_over_D's": 6.1}, "250 °C": {"prefactor_THz": 390.0, "log10_of_the_rate_per_second": {"HSE06": -6.2, "DD-PBE0": -6.7, "HISS": -9.1, "HSE06, relaxed": -6.2}, "range_in_decades": 2.9, "H's_rate_over_D's": 2.3}, "400 °C": {"prefactor_THz": 250.0, "log10_of_the_rate_per_second": {"HSE06": -1.8, "DD-PBE0": -2.2, "HISS": -4.0, "HSE06, relaxed": -1.7}, "range_in_decades": 2.3, "H's_rate_over_D's": 1.8}}, "notes": ["At the saddle, in r²SCAN, the highest filled level lies over the conduction edge or within 0.3 eV of it, so in a larger cell the band may take its electrons.", "At the end, in r²SCAN, the highest filled level lies over the conduction edge or within 0.3 eV of it, so in a larger cell the band may take its electrons."]}]}], "note_on_the_runs": "A run of rough relaxations has up to four, with the time of all and the steps of the longest.", "run_times": ["rough r²SCAN relaxations of a search, in our DFT code, 15 runs (169 atoms): 103 to 576 s each on 8 vCPUs (AMD EPYC, Intel Xeon).", "rough r²SCAN bands, with their saddles and descents, in our DFT code, 55 runs (169 atoms): 87 to 2,008 s each on 8 vCPUs (AMD EPYC, Intel Xeon).", "r²SCAN saddle search and single point, in our DFT code, 6 runs (169 atoms): 215 to 338 s each on 8 vCPUs (AMD EPYC).", "single points in HSE06, DD-PBE0, HISS, with the search for lower states, in our DFT code, 9 runs (169 atoms): 38 to 98 s each on one H200.", "r²SCAN relaxation and single point, in our DFT code, 5 runs (169 atoms): 195 to 262 s each on 8 vCPUs (AMD EPYC).", "single points in HSE06, DD-PBE0, HISS, with the search for lower states, in our DFT code (169 atoms): 48 s on one H100.", "HSE06 relaxation and single point, in our DFT code, 5 runs (169 atoms): 22 to 40 s each on one H200.", "the whole cell's rough r²SCAN force constants, by finite differences, in our DFT code, 7 runs (169 atoms): 170 to 194 s each on one H200.", "HSE06 saddle search and single point, in our DFT code, 4 runs (169 atoms): 29 to 38 s each on one H200."]}